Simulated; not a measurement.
{"formula": "Zn2Pd3O8", "space_group": "C2/m", "property": "electronic permittivity and Born charges", "method": {"name": "HSE06 perturbation theory, with the ions held, on the structure from r²SCAN", "program": "dft", "known_error": "In our tests of HSE06 on 19 crystals without moments, the electronic permittivity was typically 2% from the measured one, and at worst 35% too low."}, "notes": ["The indices and the reflectance, at normal incidence, hold well below the gap and above the vibrations, and the polarisability is by Clausius and Mossotti's relation. A single permittivity is a mean over directions, and the single index and the reflectance follow from the mean electronic permittivity. The principal indices are listed lowest first, and the birefringence is their spread.", "Tensors have x along a and y in the plane of a and b, and a Born tensor is that of the atom at its site's listed position, with a row for each direction of the field. An element's sites are numbered in the structure's order.", "The structure's stability wasn't tested in HSE06.", "The remaining notes are on the crystal's structure and ground state.", "The gap of an oxide of Zn, Cd, In or tetravalent Sn in r²SCAN is often half the real one."], "caution": "Some of these results are doubtful; see the notes after them.", "structure": {"cell": {"a": 9.688, "b": 5.918, "c": 5.197, "beta": 101.11}, "sites": [["Zn", "4i", 0.3002, 0, 0.9148], ["Pd", "2a", 0, 0, 0], ["Pd", "4h", 0, 0.2513, 0.5], ["O", "4i", 0.1063, 0, 0.3675], ["O", "4i", 0.3905, 0, 0.6129], ["O", "8j", 0.1224, 0.2279, 0.8611]], "relaxed_in": "r²SCAN", "starting_structure": "a calculated one from the Alexandria database"}, "values": {"electronic_permittivity": 6.71, "refractive_index": 2.59, "principal_refractive_indices": [2.203, 2.731, 2.796], "birefringence": 0.593, "reflectance_below_the_gap": 0.196, "electronic_polarisability_Å3_per_formula_unit": 22.9, "electronic_permittivity_tensor": [[4.9, 0, -0.35], [0, 7.46, 0], [-0.35, 0, 7.78]], "born_charges_e": [{"site": "Zn", "mean": 2.59, "tensor": [[3.13, 0, 0.25], [0, 2.25, 0], [0.3, 0, 2.38]]}, {"site": "Pd1", "mean": 3.16, "tensor": [[1.96, 0, -1.51], [0, 2.71, 0], [-1.75, 0, 4.8]]}, {"site": "Pd2", "mean": 3.49, "tensor": [[1.25, 0, 0.05], [0, 5.01, 0], [-0.02, 0, 4.2]]}, {"site": "O1", "mean": -1.96, "tensor": [[-0.72, 0, 0.5], [0, -2.7, 0], [0.33, 0, -2.46]]}, {"site": "O2", "mean": -1.77, "tensor": [[-1.33, 0, 0.65], [0, -2.69, 0], [0.89, 0, -1.3]]}, {"site": "O3", "mean": -1.96, "tensor": [[-1.66, -0.47, -0.35], [-0.69, -1.62, 0.16], [-0.31, 0.5, -2.61]]}]}, "ground_state": {"method": "r²SCAN", "program": "dft", "energy_above_hull_meV_per_atom": 28, "magnetic_order": "none"}, "notes_on_the_results": {"notes": ["Where the gap without exact exchange is narrow or closed, as it is here, HSE06's electronic permittivity can be far off."]}, "run_times": {"this_property": ["HSE06 single point (13 atoms, 60 k-points): 18 s on 16 vCPUs (AMD EPYC).", "HSE06 DFPT permittivity and Born charges with their ground state (13 atoms, 60 k-points, further k-points of its own for the field's response): 87 s on 16 vCPUs (AMD EPYC).", "Together these used 28 vCPU-minutes."]}}